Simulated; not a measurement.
{"formula": "Cs2PuI5Cl", "space_group": "Cm", "property": "orbital make-up of the electronic states", "method": {"name": "r²SCAN+U (U = 1 eV on Pu), with Löwdin's projections of the states", "program": "dft", "known_error": "We haven't tested it with a U on an f shell, and without a U another choice of orbitals often changes a share by 10 to 60% of itself, and typically moves a centre by 0.1 eV, or by 0.3 for an early metal's d and 0.7 for a metal's p."}, "notes": ["The DFT code projects the states on free atoms' orbitals, made orthogonal by Löwdin's method, and our own script averages over energy, so counts and shares are approximate.", "A shell's centre is the mean energy of the middle 80% of its filled states, over all its element's atoms, and its marks are the means around their 10% and 90% points. Its count includes its share of the bonds, so a formally empty shell has one too.", "Energies are from the valence-band top, and states are counted down to −12 eV, or −17 for Cs 5p, Pu 6d, I 5p and Cl 3p. A shell may have gaps between its marks, so its centre is a mean and needn't be a level. Weight in a distant band can pull a mark far out, and the centre too.", "The U lowers the filled states of the shell that it acts on and raises the empty ones, so these figures depend on its size.", "In reality the 5f states of Pu are much changed by spin–orbit coupling and by correlation, which are left out, so their figures are only a rough guide.", "The shares of the highest filled and the lowest empty state are means over any states that are degenerate with them. Those within 0.3 eV can differ, since a flatter band nearby can outweigh that state.", "The rest of the states lies in shells that aren't named, such as most elements' outer s, or in no orbital, as between the atoms. Most metals' empty p shells aren't projected on, so their neighbours' counts and shares take in part of that weight.", "The empty d shell of Cs isn't projected on, so the other atoms' shares take in part of that weight.", "The d shell of Pu is wide enough to take in part of the neighbours' states, so its weight in the filled states can be too high.", "These states are calculated without spin–orbit coupling, which would split Cs 5p and I 5p.", "The remaining notes are on the crystal's structure and ground state.", "r²SCAN+U can choose the wrong magnetic order, or give one to a crystal that really has none."], "caution": "The crystal's structure or ground state is in some doubt; see the notes after the results.", "structure": {"cell": {"a": 14.25, "b": 8.398, "c": 8.724, "beta": 126.68}, "sites": [["Cs", "2a", 0, 0, 0], ["Cs", "2a", 0.498, 0, 0.4538], ["Pu", "2a", 0.2433, 0, 0.706], ["I", "2a", 0.503, 0, 0.0097], ["I", "4b", 0.2269, 0.2464, 0.9405], ["I", "4b", 0.2717, 0.251, 0.49], ["Cl", "2a", 0.0215, 0, 0.4358]], "relaxed_in": "r²SCAN+U (U = 1 eV on Pu)", "starting_structure": "a calculated one from the Alexandria database"}, "values": {"filled_shells": {"Cs 5p": {"electrons_per_atom": 6.0, "centre_eV": -7.36, "lower_mark_eV": -7.4, "upper_mark_eV": -7.3}, "Pu 6d": {"electrons_per_atom": 2.4, "centre_eV": null, "lower_mark_eV": null, "upper_mark_eV": -1.2}, "Pu 5f": {"electrons_per_atom": 5.0, "centre_eV": -1.91, "lower_mark_eV": -2.6, "upper_mark_eV": -0.5}, "I 5p": {"electrons_per_atom": 5.3, "centre_eV": -1.1, "lower_mark_eV": -2.1, "upper_mark_eV": -0.3}, "Cl 3p": {"electrons_per_atom": 5.4, "centre_eV": -2.39, "lower_mark_eV": -3.1, "upper_mark_eV": -1.2}}, "shares_within_0.3_eV_of_the_valence_band_top_percent": {"I 5p": 92, "Pu 5f": 6, "Cl 3p": 1, "Pu 6d": 1, "the rest": 1}, "shares_within_0.3_eV_of_the_conduction_band_bottom_percent": {"Pu 5f": 76, "I 5p": 20, "Cl 3p": 2, "the rest": 1}, "shares_of_the_highest_filled_state_percent": {"I 5p": 86, "Pu 5f": 12, "Cl 3p": 1, "the rest": 1}, "shares_of_the_lowest_empty_state_percent": {"Pu 5f": 90, "I 5p": 7, "Cl 3p": 1, "the rest": 1}}, "ground_state": {"method": "r²SCAN+U", "program": "dft", "energy_above_hull_meV_per_atom": 27, "magnetic_order": "antiferromagnetic"}, "notes_on_the_results": {"notes": ["Part of Pu 6d lies far down, among the s bands, which pull its lower mark down to −11.8 eV, and can pull its centre too, which comes out at −3.60 eV, so neither is given as a value.", "The highest energy at which Cs 5p holds most of the states is −7.31 eV, and the next band begins 4.05 eV above that.", "The remaining notes are on the crystal's structure and ground state.", "The crystal's relaxation began in space group I4mm with 9 atoms in the primitive cell, and didn't keep that symmetry.", "The ground state's moments on plutonium are the spins alone, without the orbital moments that spin–orbit coupling brings. The real moments on plutonium, and their order, may be quite different, or they may vanish.", "The electrons with a U may settle in several states, and this is the lowest that a search found in this cell. An order of f orbitals can distort a crystal far more here than it really does."]}, "run_times": {"this_property": ["r²SCAN+U single point with density of states (18 atoms, 48 k-points, 245-point k-mesh for the density of states, spin-polarised): 4.2 min on 16 vCPUs (AMD EPYC)."]}}